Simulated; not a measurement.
{"formula": "AgGa(SeO4)2", "space_group": "C2/m", "property": "Seebeck coefficient against doping and temperature", "of": {"carriers": "holes"}, "method": {"name": "Boltzmann equation at a constant relaxation time, on HSE06's bands with spin–orbit coupling, as our own script fitted them to its levels and r²SCAN's", "program": "The DFT code and BoltzTraP2 26.3.1", "known_error": "In our only tests with gaps over 1 eV in r²SCAN, on three oxides and TiCoSb, whose gaps reach 2.2 eV, it fell short of all 14 measured coefficients, typically by a third."}, "notes": ["BoltzTraP2 interpolated the bands from 193 k-points that symmetry leaves distinct, and misses further points near the edges by about 1 meV.", "Each mass is that of one parabolic band with as many holes and the same conductivity or Seebeck coefficient.", "The values without an axis are for grains of all orientations side by side. In so low a symmetry the axes are the conductivity's principal ones, which are found anew at each doping and temperature.", "While one sign of carrier conducts, the coefficient depends on how the relaxation time changes with energy, and not on its length. The second set of values has scattering in proportion to the density of states, which in doped crystals missed measurements by more, nearly always falling short, and sometimes had the wrong sign.", "Doping only moves the Fermi level in the static crystal's bands, which is crude at 10²¹ per cm³. Phonon drag and polarons are left out, and whether the crystal can be so doped or so heated isn't calculated.", "The remaining notes are on the crystal's structure and ground state.", "r²SCAN puts Cu's and Ag's filled d levels too high, so such a compound's gap is typically 0.8 to 1.5 eV too narrow, and can close."], "caution": "Some of these results are doubtful; see the notes after them.", "values": {"net_doping_per_cm3": [1e+18, 1e+19, 1e+20, 1e+21], "seebeck_coefficient_microvolt_per_K": {"300 K": [764, 566, 367, 166], "600 K": [800, 601, 402, 201], "900 K": [826, 628, 429, 229]}, "seebeck_coefficient_with_scattering_by_density_of_states_microvolt_per_K": {"300 K": [749, 551, 353, 154], "600 K": [797, 599, 400, 201], "900 K": [837, 638, 440, 243]}, "seebeck_coefficient_by_axis_microvolt_per_K": {"best conducting": {"300 K": [758, 559, 361, 160], "600 K": [794, 596, 397, 204], "900 K": [825, 626, 428, 227]}, "second": {"300 K": [772, 573, 375, 173], "600 K": [803, 605, 406, 195], "900 K": [823, 624, 426, 227]}, "third": {"300 K": [765, 567, 368, 164], "600 K": [806, 607, 409, 208], "900 K": [841, 643, 444, 245]}}, "conductivity_over_relaxation_time_1e18_per_ohm_m_s": {"300 K": [0.0047, 0.047, 0.47, 4.3], "600 K": [0.003, 0.03, 0.3, 2.8], "900 K": [0.0022, 0.022, 0.22, 2.0]}, "conductivity_over_relaxation_time_by_axis_1e18_per_ohm_m_s": {"best conducting": {"300 K": [0.0065, 0.065, 0.64, 5.8], "600 K": [0.004, 0.04, 0.4, 3.6], "900 K": [0.0029, 0.029, 0.29, 2.7]}, "second": {"300 K": [0.0058, 0.058, 0.58, 5.5], "600 K": [0.0039, 0.039, 0.39, 3.6], "900 K": [0.0028, 0.028, 0.28, 2.6]}, "third": {"300 K": [0.0018, 0.018, 0.18, 1.7], "600 K": [0.0012, 0.012, 0.12, 1.1], "900 K": [0.0009, 0.009, 0.09, 0.84]}}, "fermi_level_below_the_valence_band_top_eV": {"300 K": [-0.18, -0.12, -0.06, 0.01], "600 K": [-0.41, -0.29, -0.17, -0.04], "900 K": [-0.65, -0.47, -0.29, -0.1]}, "conductivity_mass_in_electron_masses": {"300 K": [6.0, 6.0, 6.0, 6.5], "600 K": [9.3, 9.3, 9.3, 10], "900 K": [13, 13, 13, 14]}, "seebeck_mass_in_electron_masses": {"300 K": [8.2, 8.2, 8.1, 7.1], "600 K": [5.3, 5.3, 5.3, 4.8], "900 K": [4.4, 4.4, 4.4, 4.1]}, "highest_power_factor_over_relaxation_time_1e10_W_per_m_K2_s": {"300 K": 12, "600 K": 11, "900 K": 11}, "doping_at_that_power_factor_per_cm3": {"300 K": 8e+20, "600 K": 1e+21, "900 K": 1e+21}, "seebeck_coefficient_at_that_power_factor_microvolt_per_K": {"300 K": 190, "600 K": 201, "900 K": 229}, "gap_of_these_bands_eV": 3.16}, "structure": {"cell": {"a": 8.141, "b": 5.401, "c": 7.264, "beta": 87.43}, "sites": [["Ag", "2a", 0, 0, 0], ["Ga", "2c", 0, 0, 0.5], ["Se", "4i", 0.365, 0, 0.2829], ["O", "4i", 0.2361, 0, 0.4649], ["O", "4i", 0.2873, 0, 0.083], ["O", "8j", 0.0144, 0.2518, 0.699]], "relaxed_in": "r²SCAN", "starting_structure": "a calculated one, made by putting other elements into a structure from the Materials Project or the Crystallography Open Database and relaxing it with the learned potential PET-OMat"}, "ground_state": {"method": "r²SCAN", "program": "dft", "energy_above_hull_meV_per_atom": 0, "magnetic_order": "none"}, "notes_on_the_results": {"notes": ["The holes are so heavy that they may hop rather than move in bands, which the calculation assumes.", "The bands are r²SCAN's, corrected by a fit to HSE06's own levels at 43 k-points. Near the edges the fit misses a point that is left out of it by about 1 meV, on average.", "The bands have a gap of 3.16 eV, against a gap of 1.78 eV in r²SCAN with spin–orbit coupling.", "Within 0.3 eV of their top, the valence bands have maxima at a point near k = (0.21, 0.6, 0.4) (2 valleys), at Γ (one valley, 0.12 eV lower) and at Γ (one valley, 0.21 eV lower). Here k is in the reciprocal axes of the conventional cell. Valleys with a barrier of under 15 meV between them count as one.", "The highest power factor is sought among the dopings of 10¹⁷ to 10²¹ per cm³ that give the coefficient the carriers' own sign, and leave the Fermi level within 0.5 eV of the gap. At 600 and 900 K it is still rising at one of those limits."]}, "run_times": {"this_property": ["r²SCAN+SOC single point with band energies, 5 runs (12 atoms, 64 k-points): from 10 s (bands at 11 k-points) to 20 s (bands at 72 k-points) on 16 vCPUs (AMD EPYC), summing to 74 s.", "Gaussian-process model of a hybrid's correction to the bands, 3 runs: 1 to 2 s each on 4 vCPUs, summing to 5 s.", "HSE06+SOC single point with band energies, 2 runs (12 atoms, 24 k-points, light settings): 63 s (bands at 14 k-points) and 65 s (bands at 18 k-points) on 16 vCPUs (AMD EPYC).", "BoltzTraP2, band interpolation and Boltzmann transport (12 atoms, 5 bands, 193 irreducible k-points): 7 s on 4 vCPUs (AMD EPYC).", "BoltzTraP2, band interpolation and search for valleys (12 atoms, 5 bands, 193 irreducible k-points): 3 s on 4 vCPUs (AMD EPYC).", "Together these used 55 vCPU-minutes."]}}